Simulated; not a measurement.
{"formula": "Co2GaAl", "space_group": "P4/mmm", "property": "electron–phonon coupling and superconductivity", "method": {"name": "An attempt at harmonic phonons and their coupling to the electrons by linear response in r²SCAN, without spin–orbit coupling, and then at the isotropic Eliashberg equations, with an assumed μ* of 0.13, the conventional value (arXiv:cond-mat/9604124), which we take at the phonons' root mean square energy", "program": "dft", "known_error": "In our tests on 39 superconductors it gave 0.3 to 5.5 times the measured transition temperature, and typically 1.3 times, on 20 its λ was typically 1.5 times the value inferred from experiment, and a few metals that hardly superconduct, or don't, got transitions of up to 12 K."}, "notes": ["The remaining notes are on the crystal's structure and ground state.", "r²SCAN can give a metal moments that are too large, or that the real one lacks, and can choose the wrong order."], "caution": "Some of these results are doubtful; see the notes after them.", "structure": {"cell": {"a": 2.868, "c": 5.591}, "sites": [["Co", "2g", 0, 0, 0.2491], ["Ga", "1c", 0.5, 0.5, 0], ["Al", "1d", 0.5, 0.5, 0.5]], "relaxed_in": "r²SCAN", "starting_structure": "a calculated one from the Materials Project"}, "values": {"electron_phonon_coupling_lambda": null, "superconducting_temperature_K": null}, "ground_state": {"method": "r²SCAN", "program": "dft", "energy_above_hull_meV_per_atom": 0, "magnetic_order": "antiferromagnetic"}, "notes_on_the_results": {"notes": ["No value is given. The ground state has moments, which a run in PBEsol didn't keep, and this calculation is of the crystal without them.", "The run's numbers follow all the same. They may be far off.", "The DFT code relaxed the crystal again in r²SCAN, where its volume is 1.1% smaller and its cell's proportions change by 2%. Linear response gave its harmonic phonons and their coupling to the electrons, on a mesh that stands for a supercell 11 Å wide. The electrons' smearing of 0.4 eV, with which the phonons were calculated, can hide a weak charge-density wave. For the sums over the Fermi surface, the phonons and their coupling were interpolated onto a much denser mesh.", "Coupling: λ = 0.08, with 0.36 states per eV per atom at r²SCAN's Fermi level. The phonons that couple have a logarithmic mean of 22.4 meV and a root mean square of 27.0 meV, so λ⟨ω²⟩ = 57 meV². That product goes inversely as the mass of the atoms that move, so it weighs light atoms most, and compares the strength of scattering only between crystals of like masses. The highest phonon is 49.7 meV.", "Phonons under 26.2 meV give half of λ. By wavevector, the 30% of the zone that couples most strongly gives half. The three lowest of the 12 branches give 32%. By the atoms that move, Co gives 0.05, Ga gives 0.02 and Al gives 0.01.", "Transition: the isotropic Eliashberg equations give none down to 0.1 K with an assumed repulsion of μ* = 0.13, or even 0.10.", "The coupling makes the electrons 1 + λ = 1.08 times as heavy, and with that their heat capacity over the temperature is γ = 3.66 mJ/(mol K²) per formula unit. The bands alone give a plasma energy of E = 3.9 eV and a Fermi speed of v = 0.43 × 10⁶ m/s, in the mean over directions. With no isotropic transition, no gap, penetration depth or coherence length is given.", "With an eighth of the points on the mesh for the Fermi surface, λ comes out within 1%. The full mesh's density of states is within 3% of the converged one. The phonons' own mesh wasn't refined."]}, "run_times": {"this_property": ["r²SCAN single point (4 atoms, 192 k-points): 5 s on 4 vCPUs (Intel Xeon).", "r²SCAN relaxation (4 atoms, 810 k-points, 6 steps): 14 s on 4 vCPUs (Intel Xeon).", "r²SCAN relaxation (4 atoms, 4,624 k-points, 3 steps): 4 s on 16 vCPUs (AMD EPYC).", "r²SCAN DFPT electron–phonon coupling with its ground state, Boltzmann resistivity and Eliashberg equations (4 atoms, 864 k-points, 32-point q-mesh, 16,384-point fine k- and q-mesh): 13 min on 16 vCPUs (Intel Xeon).", "Together these used 3.4 vCPU-hours."]}}